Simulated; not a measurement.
{"material": "amorphous SiO₂/largely crystalline HfO₂ with an oxide layer of 75% Po and 25% In", "family": "dipole layers between amorphous silica and largely crystalline hafnia", "design": {"dopant": "Po", "codopant": "In", "share": 25}, "added_cations_1e14_per_cm2": {"In": 1.81, "Po": 5.44}, "method": "Learned potentials made this structure. NEP89 quenched the two films, and PET-MAD relaxed them, and then, with every mass set to 25 u, melted the middle of the stack at 5000 K, held it at 3200 K for 4.5 ps, cooled it to 1400 K in 9 ps and then to 100 K, and relaxed it. r²SCAN at 500 eV (PAW, Γ point, dipole correction) then relaxed it for up to 12 steps, towards 0.12 eV/Å. Atoms tagged 0 stayed where the potentials put them, and those tagged 2 moved as one body. The undoped stacks' and crystalline oxides' values were calculated beforehand in the DFT code, with the same PAW files. A threshold shift is the vacuum step of a blank, which is the same stack with a layer of HfO₂, less this stack's.", "check_against_measurements": "This method missed its check: for six elements, differences between mean shifts were 0.32 V off, where 0.25 was allowed and predicting no change gives 0.44. That supports a large change's direction, and not its size. The other quantities are unchecked. No measured shift was compared for In. No measured shift was compared for Po.", "limits": "There is no silicon channel, gate metal or fixed charge, and the layer was put at the interface by hand. The potentials have no explicit long-range electrostatics. PET-MAD's energies favour large dipoles more than r²SCAN's do, so it probably exaggerates differences between layers. The slab's free faces can set its gap. The melt's height is fixed by an assumed volume for each oxide, which the added thickness mostly repeats.", "note": "This is one small glass. Its step scatters from glass to glass by 0.6 to 1.2 V, depending on the layer, so only the mean of many is a prediction. A state's shares are as the DFT code divides it among the atoms, and another division would give other shares.", "zero_of_the_shifts": "The blank only adds HfO₂ to HfO₂, which should shift nothing, yet its vacuum step lies 0.26 ± 0.05 V from that of the stack with no layer, for an unknown cause. So the zero of these shifts is unsure by about that much, and those from the blank were mostly more negative than the measured ones.", "threshold_shift_of_all_cells_V": {"mean": -0.716, "standard_error": 0.068, "cells": 125, "mean_from_the_stack_with_no_layer": -0.455}, "r2SCAN": {"vacuum_step_hafnia_less_silica_eV": -0.189, "slab_gap_eV": 1.958, "highest_filled_state_shares": {"O": 0.95, "Si": 0.0, "Hf": 0.04, "In": 0.0, "Po": 0.0}, "lowest_empty_state_shares": {"O": 0.43, "Si": 0.04, "Hf": 0.0, "In": 0.0, "Po": 0.53}, "threshold_shift_V": -0.982, "largest_force_left_eV_per_angstrom": 0.2, "dopants": {"In": {"effective_coordination_number": 5.22, "oxygen_bond_angstrom": 2.146, "share_of_its_oxygens_on_Si": 0.18, "share_of_its_oxygens_on_Hf": 0.82}, "Po": {"effective_coordination_number": 3.56, "oxygen_bond_angstrom": 2.068, "share_of_its_oxygens_on_Si": 0.42, "share_of_its_oxygens_on_Hf": 0.26}}, "Si_O_Si_bridges": 42, "oxygens_on_one_Si": 12, "O_O_bonds": 0}, "structure_from_the_learned_potentials": {"cell_angstrom": [10.5, 10.5, 29.0], "elements": "O O O O O Si Si O O O O O O O Si O O Si O O O Si Si Si Si O O Si O O O Si O Si O O O O O O O Si O O O Si O Si O O Si Si O O Si O Si O O Si Si O O O Si O Si O O Si O Si Hf Hf Hf Hf Hf O O O O Hf O O Hf O Hf Hf Hf O O O O Hf O Hf O O O O O O O O O O O O O O O Hf Hf O Hf O Hf O O O Hf O Hf O O O O Hf O Hf O Hf Hf Hf O O O O O O O O O Hf In O O O Po O O Po Po Po In O Po O O O O O O O O Po O", "tags": "11101111001111100001111010001011000001101101100001000001001011000110000121212121212221212211122211122221221121121221221211112211111121221221221111111111111111111111111", "positions_angstrom": [[6.275, 8.136, 11.157], [2.498, 10.391, 10.105], [2.209, 4.858, 9.845], [6.349, 4.383, 5.517], [6.68, 9.104, 8.809], [1.462, 7.454, 13.018], [3.098, 5.481, 11.055], [2.318, 6.275, 12.25], [3.03, 7.819, 5.87], [0.044, 4.913, 8.248], [10.366, 0.447, 9.49], [3.42, 1.4, 12.177], [0.758, 8.258, 11.789], [3.084, 0.864, 7.826], [6.396, 9.556, 10.33], [4.617, 9.996, 6.038], [5.6, 1.878, 5.524], [1.66, 4.864, 8.304], [2.139, 3.711, 7.272], [2.352, 8.433, 13.976], [9.063, 6.77, 11.572], [8.336, 0.32, 12.003], [2.58, 9.899, 8.563], [7.954, 4.515, 5.782], [5.895, 6.621, 10.634], [3.749, 8.804, 8.218], [10.024, 2.492, 7.203], [2.183, 3.877, 5.651], [7.664, 0.058, 10.556], [4.959, 3.397, 7.597], [1.312, 2.194, 10.686], [2.728, 1.387, 10.707], [3.728, 3.622, 5.221], [8.817, 10.15, 5.918], [9.662, 0.844, 5.186], [1.021, 2.878, 5.056], [1.15, 9.013, 8.216], [3.734, 4.222, 11.91], [6.505, 6.495, 9.129], [2.187, 6.271, 7.709], [9.425, 2.999, 9.633], [6.732, 0.855, 16.519], [5.723, 0.973, 7.996], [9.548, 8.515, 9.782], [5.171, 10.475, 10.846], [6.803, 7.678, 8.068], [1.872, 5.429, 5.242], [10.202, 9.527, 8.7], [5.679, 7.827, 6.9], [7.583, 2.239, 16.254], [5.149, 3.364, 5.969], [10.038, 2.383, 5.575], [9.385, 9.998, 7.419], [8.171, 4.303, 7.397], [5.798, 0.552, 6.414], [3.888, 2.226, 9.798], [9.48, 3.697, 8.145], [8.848, 3.365, 5.035], [8.968, 9.351, 12.358], [4.233, 8.568, 6.704], [9.702, 8.24, 11.382], [9.476, 1.463, 11.765], [7.244, 10.468, 6.034], [8.555, 5.945, 5.265], [9.135, 7.288, 5.984], [0.371, 6.828, 14.041], [4.363, 1.902, 8.269], [8.223, 7.359, 7.343], [0.26, 7.228, 6.162], [1.817, 6.752, 6.198], [8.934, 8.699, 5.183], [10.264, 1.776, 10.367], [1.039, 1.337, 23.528], [5.328, 4.823, 19.768], [3.633, 3.087, 22.444], [0.201, 8.292, 19.847], [8.882, 6.587, 22.42], [3.907, 3.072, 20.346], [2.517, 4.835, 22.148], [6.48, 6.533, 20.064], [7.762, 4.838, 22.136], [2.642, 3.086, 18.71], [5.004, 3.091, 23.917], [7.446, 10.081, 23.954], [6.298, 1.335, 23.54], [9.176, 10.142, 20.331], [3.634, 6.588, 22.441], [7.893, 3.132, 18.466], [8.88, 10.086, 22.419], [2.19, 3.084, 23.965], [9.33, 8.375, 18.419], [3.985, 4.656, 18.294], [6.812, 8.257, 18.313], [6.299, 4.836, 23.537], [10.248, 3.086, 23.895], [1.043, 4.834, 23.53], [3.917, 1.422, 18.36], [6.426, 2.997, 19.886], [0.069, 2.916, 16.113], [5.043, 1.343, 21.958], [5.044, 8.337, 21.957], [7.447, 6.587, 23.951], [2.189, 6.587, 23.957], [4.346, 8.914, 18.192], [7.763, 8.336, 22.133], [10.29, 1.34, 21.939], [6.748, 4.838, 18.218], [9.107, 3.032, 20.216], [10.291, 8.341, 21.94], [7.923, 10.174, 16.494], [8.506, 6.692, 16.512], [6.3, 8.334, 23.535], [7.974, 6.527, 18.56], [7.447, 3.088, 23.953], [1.042, 8.338, 23.528], [1.184, 6.515, 19.95], [3.632, 10.09, 22.44], [5.003, 10.09, 23.912], [6.582, 1.075, 18.171], [2.188, 10.087, 23.961], [2.637, 10.231, 18.603], [9.172, 6.527, 20.256], [5.262, 1.268, 19.847], [3.868, 10.126, 20.322], [10.249, 6.588, 23.895], [5.003, 6.588, 23.917], [1.425, 4.683, 18.09], [5.382, 8.282, 19.856], [2.702, 9.925, 16.353], [4.489, 8.86, 16.242], [6.464, 10.051, 20.142], [0.077, 4.821, 19.766], [8.88, 3.088, 22.42], [0.048, 1.352, 19.833], [2.515, 1.339, 22.145], [10.291, 4.835, 21.942], [3.199, 7.199, 16.387], [2.518, 8.34, 22.147], [5.041, 4.841, 21.957], [1.184, 10.12, 20.071], [10.247, 10.092, 23.894], [7.762, 1.336, 22.142], [0.017, 10.072, 15.266], [7.97, 9.913, 18.715], [9.618, 1.146, 16.159], [7.144, 0.845, 12.986], [1.192, 3.104, 20.145], [2.375, 3.945, 14.665], [8.416, 5.082, 12.48], [5.146, 2.811, 13.858], [3.967, 6.674, 20.14], [0.485, 4.685, 15.337], [1.263, 8.537, 15.844], [7.928, 7.843, 15.035], [2.701, 6.445, 18.351], [5.964, 7.788, 15.393], [4.144, 4.549, 13.911], [5.43, 0.184, 15.891], [9.208, 4.732, 18.284], [1.609, 8.415, 18.271], [1.424, 1.394, 18.266], [4.275, 6.437, 10.512], [7.621, 5.992, 14.039], [6.445, 5.46, 11.603], [9.196, 1.269, 18.28], [5.462, 1.797, 11.95], [9.967, 4.196, 13.658]]}, "structure_after_r2SCAN": {"cell_angstrom": [10.5, 10.5, 29.0], "elements": "O O O O O Si Si O O O O O O O Si O O Si O O O Si Si Si Si O O Si O O O Si O Si O O O O O O O Si O O O Si O Si O O Si Si O O Si O Si O O Si Si O O O Si O Si O O Si O Si Hf Hf Hf Hf Hf O O O O Hf O O Hf O Hf Hf Hf O O O O Hf O Hf O O O O O O O O O O O O O O O Hf Hf O Hf O Hf O O O Hf O Hf O O O O Hf O Hf O Hf Hf Hf O O O O O O O O O Hf In O O O Po O O Po Po Po In O Po O O O O O O O O Po O", "tags": "11101111001111100001111010001011000001101101100001000001001011000110000121212121212221212211122211122221221121121221221211112211111121221221221111111111111111111111111", "positions_angstrom": [[6.378, 7.952, 11.165], [2.527, 10.37, 10.108], [2.295, 4.74, 9.79], [6.349, 4.383, 5.517], [6.636, 9.065, 8.853], [1.582, 7.343, 12.863], [3.201, 5.33, 11.013], [2.304, 6.11, 12.095], [3.03, 7.819, 5.87], [0.044, 4.913, 8.248], [10.374, 0.44, 9.488], [3.462, 1.337, 12.205], [0.89, 8.228, 11.676], [3.078, 0.871, 7.828], [6.415, 9.417, 10.416], [4.617, 9.996, 6.038], [5.6, 1.878, 5.524], [1.66, 4.864, 8.304], [2.139, 3.711, 7.272], [2.632, 8.173, 13.795], [9.201, 6.727, 11.623], [8.379, 0.248, 11.996], [2.58, 9.899, 8.562], [7.954, 4.515, 5.782], [6.012, 6.438, 10.584], [3.749, 8.804, 8.218], [10.024, 2.492, 7.203], [2.183, 3.877, 5.651], [7.68, -0.056, 10.577], [4.959, 3.397, 7.597], [1.342, 2.147, 10.719], [2.768, 1.351, 10.742], [3.728, 3.622, 5.221], [8.817, 10.15, 5.918], [9.662, 0.844, 5.186], [1.021, 2.878, 5.056], [1.15, 9.013, 8.216], [3.862, 4.139, 11.932], [6.544, 6.435, 9.048], [2.187, 6.271, 7.709], [9.467, 2.993, 9.635], [7.041, 0.373, 16.125], [5.723, 0.973, 7.996], [9.574, 8.483, 9.759], [5.209, 10.315, 10.999], [6.803, 7.678, 8.068], [1.872, 5.429, 5.242], [10.202, 9.527, 8.7], [5.679, 7.827, 6.9], [7.954, 1.726, 15.849], [5.149, 3.364, 5.969], [10.038, 2.383, 5.575], [9.385, 9.998, 7.419], [8.171, 4.303, 7.397], [5.798, 0.552, 6.414], [3.936, 2.169, 9.823], [9.48, 3.697, 8.145], [8.848, 3.365, 5.035], [9.097, 9.315, 12.326], [4.233, 8.568, 6.704], [9.813, 8.189, 11.35], [9.464, 1.445, 11.746], [7.244, 10.468, 6.034], [8.555, 5.945, 5.265], [9.135, 7.288, 5.984], [0.488, 6.819, 13.944], [4.365, 1.898, 8.276], [8.223, 7.359, 7.343], [0.26, 7.228, 6.162], [1.817, 6.752, 6.198], [8.934, 8.699, 5.183], [10.293, 1.759, 10.377], [1.433, 0.83, 23.133], [5.703, 4.318, 19.389], [4.027, 2.58, 22.048], [0.602, 7.785, 19.471], [9.276, 6.08, 22.025], [4.295, 2.588, 19.94], [2.911, 4.329, 21.752], [6.852, 6.019, 19.676], [8.156, 4.331, 21.74], [3.035, 2.57, 18.312], [5.398, 2.584, 23.521], [7.84, 9.574, 23.558], [6.692, 0.828, 23.144], [9.567, 9.645, 19.927], [4.028, 6.082, 22.045], [8.249, 2.597, 18.099], [9.274, 9.58, 22.024], [2.585, 2.578, 23.569], [9.795, 7.933, 17.986], [4.367, 4.149, 17.88], [7.242, 7.74, 17.967], [6.693, 4.33, 23.141], [10.642, 2.58, 23.5], [1.437, 4.327, 23.135], [4.302, 0.931, 17.993], [6.813, 2.492, 19.522], [0.505, 2.371, 15.617], [5.438, 0.836, 21.562], [5.438, 7.83, 21.561], [7.841, 6.08, 23.556], [2.583, 6.08, 23.562], [4.762, 8.435, 17.734], [8.157, 7.829, 21.737], [10.685, 0.833, 21.543], [7.14, 4.317, 17.847], [9.49, 2.556, 19.794], [10.685, 7.834, 21.545], [8.197, 9.655, 16.11], [8.839, 6.242, 16.153], [6.694, 7.827, 23.14], [8.33, 6.005, 18.178], [7.841, 2.581, 23.558], [1.437, 7.831, 23.132], [1.568, 5.965, 19.537], [4.026, 9.583, 22.044], [5.397, 9.583, 23.516], [6.95, 0.61, 17.778], [2.582, 9.581, 23.565], [3.027, 9.743, 18.259], [9.561, 6.005, 19.823], [5.654, 0.766, 19.474], [4.291, 9.594, 19.922], [10.644, 6.081, 23.499], [5.397, 6.082, 23.521], [1.784, 4.17, 17.599], [5.76, 7.791, 19.455], [2.947, 9.535, 16.094], [4.685, 8.444, 15.789], [6.86, 9.559, 19.736], [0.444, 4.31, 19.366], [9.274, 2.581, 22.025], [0.431, 0.845, 19.453], [2.909, 0.832, 21.75], [10.685, 4.328, 21.547], [3.519, 6.685, 15.95], [2.912, 7.834, 21.751], [5.435, 4.335, 21.562], [1.57, 9.631, 19.712], [10.641, 9.586, 23.498], [8.156, 0.829, 21.746], [0.221, 9.566, 14.923], [8.357, 9.411, 18.324], [9.916, 0.693, 15.78], [7.195, 0.745, 12.994], [1.579, 2.627, 19.73], [2.505, 3.886, 14.562], [8.662, 4.878, 12.284], [5.238, 2.716, 13.873], [4.357, 6.176, 19.721], [0.561, 4.294, 15.411], [1.475, 8.129, 15.623], [8.2, 7.453, 14.752], [3.103, 5.938, 17.95], [6.249, 7.418, 15.082], [4.257, 4.478, 13.943], [5.713, -0.232, 15.488], [9.633, 4.192, 17.769], [2.072, 7.89, 17.99], [1.792, 0.894, 17.899], [4.384, 6.291, 10.494], [7.688, 5.656, 13.793], [6.638, 5.212, 11.389], [9.566, 0.768, 17.885], [5.49, 1.69, 12.021], [10.102, 4.115, 13.573]]}, "run_times": ["melt and quench of 2 cells with the learned potential PET-MAD, 64 runs (167 atoms): 2,156 to 4,934 s each on 4 vCPUs (AMD EPYC, Intel Xeon).", "r²SCAN relaxation, 125 runs (167 atoms): 555 to 2,486 s each on 16 vCPUs (AMD EPYC, Intel Xeon).", "HSE06 single point, 4 runs (167 atoms): 668 to 1,699 s each on 16 vCPUs (AMD EPYC, Intel Xeon)."]}